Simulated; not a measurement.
{"formula": "LiLa2NbO6", "space_group": "P2_1/c", "property": "relaxed structure and formation energy", "method": {"name": "r²SCAN", "program": "dft", "known_error": "On oxides and halides in our tests, it missed measured formation enthalpies by 0.07 eV per atom and volumes by 1% on average. Its competing phases and elements may have used any of our builds. Put on one zero, their energies agreed within 0.13 meV per atom in nine of ten, but about one magnetic run in fifty ended in another state."}, "notes": ["A learned potential took the relaxation's first steps, and DFT finished it. No distortion of lower symmetry was looked for, except any that an order of spins or orbitals brings, so the crystal may be unstable against one.", "The hull is built from a list of measured and predicted phases of these elements, in the same method. Most of those were relaxed by a learned potential and then loosely by DFT, which in a few left the potential's cell as it was.", "In our tests the cohesive energies of 22 transition metals missed by 0.4 eV per atom on average, and a compound carries its elements' errors in proportion.", "A label such as O1 counts that element's sites, in the structure's order.", "The formation energy is relative to bcc Li, double hcp La, bcc Nb and O₂ molecules.", "Our list of phases has no other structure of this formula, so none was compared.", "In a wide-gap oxide of Ti, V, Nb, Ta, Mo or W, the gap in r²SCAN is typically 0 to 15% below the measured edge of absorption, by our tests."], "structure": {"cell": {"a": 5.62, "b": 5.776, "c": 9.712, "beta": 125.07}, "sites": [["Li", "2a", 0, 0, 0], ["La", "4e", 0.238, 0.0509, 0.7482], ["Nb", "2d", 0.5, 0, 0.5], ["O", "4e", 0.1677, 0.1901, 0.454], ["O", "4e", 0.2603, 0.7156, 0.4482], ["O", "4e", 0.3531, 0.0311, 0.2596]], "relaxed_in": "r²SCAN", "before_relaxation": {"source": "a calculated one from the Open Quantum Materials Database", "space_group": "P2_1/c", "cell": {"a": 5.602, "b": 5.76, "c": 9.683, "beta": 125.03}, "sites": [["Li", "2a", 0, 0, 0], ["La", "4e", 0.2379, 0.0521, 0.7481], ["Nb", "2d", 0.5, 0, 0.5], ["O", "4e", 0.1618, 0.1911, 0.4528], ["O", "4e", 0.2596, 0.7107, 0.4482], ["O", "4e", 0.352, 0.0308, 0.2565]]}}, "values": {"formation_energy_eV_per_atom": -3.32, "energy_above_hull_meV_per_atom": 5, "cohesive_energy_eV_per_atom": 6.61, "band_gap_eV": 3.95, "gap_is_direct": false, "least_direct_gap_eV": 4.04, "density_g_per_cm3": 6.1, "volume_Å3_per_atom": 12.9, "magnetic_order": "none", "dimensions_of_bonding": 3, "is_polar": false, "nearest_neighbours_Å": {"Nb–O": 1.98, "Li–O": 2.14, "La–O": 2.39}, "neighbours": {"Li": "6 O (2 at 2.14 and 4 at 2.19 Å) [LiO₆ octahedron]", "La": "8 O at 2.39 to 2.83 Å [1 more O at 3.31 Å]", "Nb": "6 O (2 at 1.98, 2 at 1.99 and 2 at 2.00 Å) [NbO₆ octahedron]", "O1": "1 Nb at 1.98 Å, 1 Li at 2.19 Å and 3 La (1 at 2.42, 1 at 2.70 and 1 at 2.77 Å)", "O2": "1 Nb at 2.00 Å, 1 Li at 2.19 Å and 3 La (1 at 2.42, 1 at 2.68 and 1 at 2.83 Å)", "O3": "1 Nb at 1.99 Å, 1 Li at 2.14 Å and 2 La at 2.39 and 2.49 Å"}, "shortest_distances_of_other_pairs_Å": {"Li–La": 3.26, "La–Nb": 3.28, "La–La": 3.95, "Li–Nb": 3.97}, "lowest_mixture_of_other_formulas": [{"formula": "La3NbO7", "space_group": "Pnma", "share_of_atoms": 0.733, "formation_energy_eV_per_atom": -3.578, "structure_is_from": "the Materials Project"}, {"formula": "Li3NbO4", "space_group": "I-43m", "share_of_atoms": 0.267, "formation_energy_eV_per_atom": -2.628, "structure_is_from": "the Materials Project"}], "energy_above_that_mixture_meV_per_atom": 5}, "notes_on_the_results": {"notes": ["Through its 6 O, Li shares faces with 2 La, edges with 4 La, and corners with 2 La and 6 Nb. Through its 8 O, La shares faces with 1 Li and 1 Nb, edges with 2 Li, 4 La and 2 Nb, and corners with 1 Li, 6 La and 1 Nb. Through its 6 O, Nb shares faces with 2 La, edges with 4 La, and corners with 6 Li and 2 La.", "No moments survive from a start with parallel spins.", "The band gap is indirect, from a point near k = (0, 0.47, 0) to Γ. The least direct gap lies at a point near k = (0.2, 0, −0.2). Here k is in the reciprocal axes of the conventional cell."]}, "run_times": {"relaxation_and_ground_state": ["r²SCAN single point (20 atoms, 36 k-points, spin-polarised): 18 s on 4 vCPUs (AMD EPYC).", "r²SCAN single point (20 atoms, 150 k-points): 10 s on 16 vCPUs (AMD EPYC).", "r²SCAN relaxation (20 atoms, 36 k-points, 6 steps): 8 s on 16 vCPUs (AMD EPYC).", "r²SCAN single point with band energies (20 atoms, 36 k-points, bands at 96 k-points): 14 s on 16 vCPUs (AMD EPYC).", "r²SCAN single point with band energies (20 atoms, 36 k-points, bands at 29 k-points): 15 s on 4 vCPUs (AMD EPYC).", "Together these used 11 vCPU-minutes."]}}